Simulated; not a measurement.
{"formula": "Cs2RuO3", "space_group": "P-62c", "property": "orbital make-up of the electronic states", "method": {"name": "r²SCAN+rVV10, with Löwdin's projections of the states", "program": "our DFT code", "known_error": "In our tests on 61 crystals, our DFT code and VASP agreed within 0.05 eV on a centre and 1 point on a share nine times in ten, but another choice of orbitals often changes a share by 10 to 60% of itself, and typically moves a centre by 0.1 eV, or by 0.3 for an early metal's d and 0.7 for a metal's p."}, "notes": ["Our DFT code projects the states on free atoms' orbitals, made orthogonal by Löwdin's method, and our own script averages over energy, so counts and shares are approximate.", "A shell's centre is the mean energy of the middle 80% of its filled states, over all its element's atoms, and its marks are the means around their 10% and 90% points. Its count includes its share of the bonds, so a formally empty shell has one too.", "What a shell has below the lowest energy that is counted, as in the 2s bands of N, O and F, is left out, so its count can be short.", "Energies are from the valence-band top, and states are counted down to −12 eV, or −17 for Cs 5p. A shell may have gaps between its marks, so its centre is a mean and needn't be a level. Weight in a distant band can pull a mark far out, and the centre too.", "The shares of the highest filled and the lowest empty state are means over any states that are degenerate with them. Those within 0.3 eV can differ, since a flatter band nearby can outweigh that state.", "The rest of the states lies in shells that aren't named, such as most elements' outer s, or in no orbital, as between the atoms. Most metals' empty p shells aren't projected on, so their neighbours' counts and shares take in part of that weight.", "The empty d shell of Cs isn't projected on, so the other atoms' shares take in part of that weight.", "These states are calculated without spin–orbit coupling, which would split Cs 5p.", "The remaining notes are on the crystal's structure and ground state.", "Without a U, the gap in r²SCAN+rVV10 of a compound with moments on an open d shell can be several times too narrow.", "r²SCAN+rVV10 can choose the wrong magnetic order, or give one to a crystal that really has none."], "caution": "The crystal's structure or ground state is in some doubt; see the notes after the results.", "values": {"filled_shells": {"Cs 5p": {"electrons_per_atom": 5.9, "centre_eV": -8.14, "lower_mark_eV": -8.5, "upper_mark_eV": -7.1}, "Ru 4d": {"electrons_per_atom": 6.0, "centre_eV": -3.32, "lower_mark_eV": -5.7, "upper_mark_eV": 0.0}, "O 2p": {"electrons_per_atom": 4.9, "centre_eV": -3.49, "lower_mark_eV": -5.7, "upper_mark_eV": -1.6}}, "shares_within_0.3_eV_of_the_valence_band_top_percent": {"Ru 4d": 50, "O 2p": 46, "the rest": 4}, "shares_within_0.3_eV_of_the_conduction_band_bottom_percent": {"Ru 4d": 60, "O 2p": 36, "the rest": 4}, "shares_of_the_highest_filled_state_percent": {"Ru 4d": 50, "O 2p": 47, "the rest": 3}, "shares_of_the_lowest_empty_state_percent": {"Ru 4d": 60, "O 2p": 36, "the rest": 4}}, "structure": {"cell": {"a": 6.787, "c": 8.014}, "sites": [["Cs", "2a", 0, 0, 0], ["Cs", "2c", "1/3", "2/3", 0.25], ["Ru", "2d", "2/3", "1/3", 0.25], ["O", "6h", 0.3719, 0.1347, 0.25]], "relaxed_in": "r²SCAN+rVV10", "starting_structure": "a calculated one, made by putting other elements into a structure from the Materials Project or the Crystallography Open Database and relaxing it with the learned potential PET-OMat"}, "ground_state": {"method": "r²SCAN+rVV10", "program": "our DFT code", "energy_above_hull_meV_per_atom": 25, "magnetic_order": "antiferromagnetic"}, "notes_on_the_results": {"notes": ["The highest energy at which Cs 5p holds most of the states is −7.28 eV, and the next band begins 1.40 eV above that.", "The remaining notes are on the crystal's structure and ground state.", "The ground state leaves out spin–orbit coupling, which is strong on Ru, and can change or remove the moments, and with them the order and any gap."]}, "run_times": {"this_property": ["Our DFT code, r²SCAN+rVV10 single point with density of states (12 atoms, 75 k-points, 700-point k-mesh for the density of states, spin-polarised): 62 s on 16 vCPUs (Intel Xeon)."]}}